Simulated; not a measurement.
{"formula": "Sr4Se3S", "space_group": "P4/mmm", "property": "point defect", "of": {"defect": "Sr vacancy", "site": ["Sr", "1b", 0, 0, 0.5]}, "method": {"name": "HSE06 supercell at one k-point, with the atoms held where r²SCAN+rVV10 left them after a search in PBEsol, and corrected for its size", "program": "VASP 6.6.1, with our DFT code for the band gap and the permittivities, and pydefect 0.10.1 for the correction", "known_error": "This sort of defect wasn't checked systematically, but donors' levels deeper than 0.1 eV were 0.3 eV from measured ones on average, and anion vacancies' 0.5 eV; it binds localised holes less deeply than our study in r²SCAN, by up to 2 eV in the widest gaps."}, "notes": ["Charges from +4 to −2 were calculated, in a supercell of 48 atoms whose images lie 9.8 Å apart. There, at one mean-value k-point, away from Γ, VASP relaxed 47 defect structures with PBEsol, and then, with r²SCAN+rVV10, the best at each charge that the defect held. A relaxation stops, often at its first step in the second functional, once it is predicted to gain under 4 meV more in the first or 8 meV in the second, and that gain is counted. One that runs out of steps may have up to 50 meV left. The size correction (after Kumagai and Oba) uses a static permittivity of 10.3 to 10.5 by axis. Of three sites it is on the one that is lowest at a charge of −2, by 0.09 and 0.23 eV in PBEsol. Its other charges were started only there, and on another site its levels may differ.", "VASP then ran HSE06 on six of the defect's structures and on the perfect cell, with the atoms held. Those are the states that were stable in r²SCAN or might become so, and the hybrid hasn't tested any other charge. The valence-band top is the perfect cell's highest level, moved by r²SCAN's step from its k-point to the true top, and the gap of 3.1 eV is HSE06's by our DFT code.", "At a charge of 0 or above, the vacancy's holes can bond the anions around it in many ways. So further starting structures brought those anions together, or moved one towards the empty site. The most promising new structures, if any, were also relaxed in r²SCAN+rVV10, and count where it finds them clearly lower. A still lower one isn't ruled out.", "Only the nearest neighbours are listed, so longer bonds may be left out.", "The remaining notes are on the crystal's structure and ground state.", "The gap in r²SCAN+rVV10 is typically 20 to 30% too narrow, by our tests."], "caution": "Some of these results are doubtful; see the notes after them.", "structure": {"cell": {"a": 4.377, "c": 12.371}, "sites": [["Sr", "1a", 0, 0, 0], ["Sr", "1b", 0, 0, 0.5], ["Sr", "2h", 0.5, 0.5, 0.2549], ["Se", "1c", 0.5, 0.5, 0], ["Se", "2g", 0, 0, 0.2516], ["S", "1d", 0.5, 0.5, 0.5]], "relaxed_in": "r²SCAN+rVV10", "starting_structure": "a calculated one from the Open Quantum Materials Database"}, "values": {"host_band_gap_eV": 3.1, "stable_charges": null, "transition_levels": [{"charges": "+2/-2", "above_valence_band_eV": null, "below_conduction_band_eV": null}]}, "ground_state": {"method": "r²SCAN+rVV10", "program": "our DFT code", "energy_above_hull_meV_per_atom": 8, "magnetic_order": "none"}, "notes_on_the_results": {"notes": ["As the Fermi level rises through the gap, the defect's charge seems to go from +2 to −2. (+2/−2) isn't settled: at a charge of −1, the study in r²SCAN, with self-interaction taken out, traps its hole, and the hybrid binds it less than that study does, and by under 0.6 eV if at all, on a structure from that study. Whatever that state's energy, the charges 0 and −2 cross 0.57 eV above the valence-band top and 2.53 eV below the conduction-band bottom. The charge of +2 may not be stable at all, since the state at a charge of −1 may lie lower.", "Counting from the valence-band top, the study from r²SCAN+rVV10's energies, in the same gap, has (+2/−1) unsettled at 0.37 eV; (−1/−2) at 0.97 eV. That study's energy at a charge of −1 isn't plain r²SCAN's, whose self-interaction tends to spread a carrier. The trapped hole's energy is taken from its orbital, as calculated in the same structure without that carrier. Not all of that study's levels are settled.", "At a charge of −2, its 2 nearest Se (at first 3.07 Å away) move about 0.05 Å outwards, and its 4 nearest S (at first 3.09 Å away) move about 0.2 Å outwards. At a charge of +2, one Se atom nearby moves 2.7 Å, into the empty site, and then has 2 S at 2.27 Å.", "With self-interaction taken out, the study in r²SCAN traps a hole 0.97 eV from the valence-band top, at a charge of −1. Methods can differ by half an eV or more on such a carrier, even on one structure.", "These further numbers aren't settled. A state at a charge of −1 isn't counted, since a carrier is bound less than in r²SCAN with its self-interaction taken out. If it is counted, then by HSE06's own states, at +3, +2, +1, 0, −1 and −2, the metastable (−1/−2) lies 0.48 eV above the valence-band top, and (+2/−2) lies 0.64 eV above the valence-band top.", "HSE06 often makes so wide a gap too narrow, by a few tenths of an eV or, in the widest, by over 2 eV, so levels may lie further from one edge or both than is given, and one just inside the true gap may be missed.", "Another form of this crystal is 4 meV per atom lower, so this one may be unstable to a distortion that this supercell can't hold."]}, "run_times": {"this_property": ["Our DFT code, r²SCAN single point, 2 runs (8 atoms): 12 s (36 k-points) and 19 s (144 k-points) on 4 vCPUs (Intel Xeon).", "Our DFT code, r²SCAN single point with band energies, 3 runs (8 atoms): from 10 s (36 k-points, bands at 8 k-points) to 16 s (36 k-points, bands at 40 k-points) on 4 vCPUs (Intel Xeon), summing to 39 s.", "Our DFT code, HSE06 single point (8 atoms, 36 k-points): 24 s on 16 vCPUs (Intel Xeon).", "Our DFT code, r²SCAN DFPT Γ-point phonons, permittivity and Born charges with their ground state (8 atoms, 72 k-points, further k-points of its own for the field's response): 55 s on 16 vCPUs (Intel Xeon).", "pydefect, finite-size charge corrections, 59 runs: 2 to 4 s each on 4 vCPUs, summing to 2.4 min.", "Its runs, timed or not, include those on the perfect crystal, and the semilocal search for the defect's structures."]}}